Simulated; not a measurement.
{"formula": "Be4Te3Se", "space_group": "P-4m2", "property": "point defect", "of": {"defect": "Te on Se's site"}, "method": {"name": "r²SCAN supercell at one k-point, searched from several starting structures in PBEsol, corrected for its size, and set against HSE06's band edges", "program": "VASP 6.6.1, with our DFT code for the band edges and the permittivity, and pydefect 0.10.1 for the correction"}, "notes": ["Charges from +2 to −2 were calculated, in a supercell of 64 atoms whose images lie 11.1 Å apart. There, at one mean-value k-point, away from Γ, VASP relaxed 14 defect structures with PBEsol, and then, with r²SCAN, the best at each charge that the defect held. A relaxation stops, often at its first step in the second functional, once it is predicted to gain under 4 meV more in the first or 8 meV in the second, and that gain is counted. One that runs out of steps may have up to 50 meV left. The size correction (after Kumagai and Oba) uses a static permittivity of 8.1 to 8.2 by axis.", "An electron that might trap itself beside it wasn't sought. Only the nearest neighbours are listed, so longer bonds may be left out. HSE06 often makes so wide a gap too narrow, by a few tenths of an eV or, in the widest, by over 2 eV, so levels may lie further from one edge or both than is given, and one just inside the true gap may be missed. The edges' error also passes into the formation energies of charged states, and of those with a shallow or localised carrier.", "The remaining notes are on the crystal's structure and ground state.", "The gap in r²SCAN is typically 20 to 30% too narrow, by our tests.", "With spin–orbit coupling a gap in r²SCAN is usually too narrow, so it needn't be nearer the real one than the gap without."], "caution": "Some of these results are doubtful; see the notes after them.", "structure": {"cell": {"a": 3.92, "c": 11.049}, "sites": [["Be", "2g", 0, 0.5, 0.13], ["Be", "2g", 0, 0.5, 0.6103], ["Te", "1a", 0, 0, 0], ["Te", "2f", 0.5, 0.5, 0.2595], ["Se", "1d", 0, 0, 0.5]], "relaxed_in": "r²SCAN", "starting_structure": "a calculated one, made by putting other elements into a structure from the Materials Project or the Crystallography Open Database and relaxing it with the learned potential PET-OMat"}, "values": {"host_band_gap_eV": 2.63, "stable_charges": [0], "transition_levels": [], "formation_energy_with_fermi_level_at_valence_band_top_eV": {"0": -0.16}, "formation_energy_with_fermi_level_in_mid_gap_eV": -0.16, "growth_for_these_energies": {"favours_the_defect": "most", "chemical_potentials_from_elements_at_0_K_eV": {"Te": 0.0, "Se": -0.95}, "in_equilibrium_with": ["the phases into which the crystal would decompose, in its place", "solid BeSe from the Materials Project", "solid BeTe from the Materials Project"]}}, "ground_state": {"method": "r²SCAN", "program": "our DFT code", "energy_above_hull_meV_per_atom": 28, "magnetic_order": "none"}, "notes_on_the_results": {"notes": ["Its formation energy is below zero at every Fermi level, so either the crystal takes up this defect in bulk, or a competing phase that would limit it isn't listed.", "Aligned by the mean electrostatic potential, HSE06's valence-band top lies 0.30 eV below r²SCAN's, and its conduction-band bottom 0.03 eV above r²SCAN's, whose gap is 2.30 eV with the supercell's settings. These values leave out spin–orbit coupling, which narrows the ground state's gap by 0.28 eV. Unless it is said below, a deep level stays put while those edges move, so its depth changes by that edge's shift.", "The defect is neutral at every Fermi level, with no level in the gap.", "At a charge of 0, it has 4 Be at 2.45 Å, where Se had 4 Be at 2.31 Å.", "These energies put the crystal 28 meV per atom above its competing phases of other formulas, which is within the functional's error, so it is taken as level with them, which narrows the chemical potentials' range or fixes them."], "on_the_method": {"known_error": "This sort of defect wasn't checked systematically, but donors' levels deeper than 0.1 eV were 0.4 eV from measured ones on average, and anion vacancies' 0.6 eV; formation energies were 0.5 eV off for Schottky and Frenkel pairs, nearly all in halides, and a like calculation of neutral oxygen vacancies was 0.8 eV off."}}, "run_times": {"this_property": ["Our DFT code, r²SCAN single point (8 atoms, 50 k-points): 6 s on 4 vCPUs (AMD EPYC).", "Our DFT code, HSE06 single point with band energies (8 atoms, 50 k-points, bands at 3 k-points): 40 s on 16 vCPUs (AMD EPYC).", "Our DFT code, r²SCAN single point with band energies (8 atoms, 128 k-points, bands at 4 k-points): 10 s on 4 vCPUs (AMD EPYC).", "Our DFT code, r²SCAN DFPT Γ-point phonons, permittivity and Born charges with their ground state (8 atoms, 100 k-points, further k-points of its own for the field's response): 30 s on 16 vCPUs (AMD EPYC).", "pydefect, finite-size charge corrections, 11 runs: 3 s each on 4 vCPUs (AMD EPYC), summing to 33 s.", "Its runs, timed or not, include those on the perfect crystal, and any on an element, but not those behind its hull of competing phases."]}}